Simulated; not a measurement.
{"formula": "BaAgTeF", "space_group": "P4/nmm", "property": "core-level binding energy in X-ray photoemission", "of": {"line": "Ag 3d5/2"}, "method": {"name": "HSE06 without the valence electrons' spin–orbit coupling, with a core electron taken out of one atom in a supercell of 64 atoms, and the valence electrons relaxed (ΔSCF)", "program": "dft", "known_error": "In our tests without moments, this calculation in HSE06 put 15 measured lines of elements past Ti too low by 0.4 to 2.8 eV, so only differences between one element's crystals should be set against measurements."}, "notes": ["The hole leaves the supercell charged. The DFT code adds 0.31 eV for its periodic images, with the electrons' permittivity of 4.8 to 6.2 that it gives in r²SCAN.", "Counted from the valence band's top, an energy tells as much of that top as of the atom's charge, and a spectrum that is counted from the Fermi level would lie higher.", "If the valence band's top is mainly of the p states of Te, spin–orbit coupling would raise it, and the energy with it, by tenths of an eV.", "The energies are the calculation's own, with no measured line to set their scale. In the supercell, the DFT code's search for a lower state of the electrons was off. Satellites, vibrations and surfaces are left out.", "The remaining notes are on the crystal's structure and ground state.", "r²SCAN+rVV10 puts Cu's and Ag's filled d levels too high, so such a compound's gap is typically 0.6 to 1.1 eV too narrow, and can close.", "With spin–orbit coupling a gap in r²SCAN+rVV10 is usually too narrow, so it needn't be nearer the real one than the gap without."], "structure": {"origin_choice": 2, "cell": {"a": 4.529, "c": 9.544}, "sites": [["Ag", "2a", 0.75, 0.25, 0], ["Ba", "2c", 0.25, 0.25, 0.3538], ["Te", "2c", 0.25, 0.25, 0.8129], ["F", "2b", 0.75, 0.25, 0.5]], "relaxed_in": "r²SCAN+rVV10", "starting_structure": "a calculated one from the Materials Project"}, "values": {"binding_energy_from_the_valence_band_top_eV": 365.88, "counted_from": "the valence band's top"}, "ground_state": {"method": "r²SCAN+rVV10", "program": "dft", "energy_above_hull_meV_per_atom": 0, "magnetic_order": "none"}, "notes_on_the_results": {"notes": ["The same calculation in plain r²SCAN gives 368.41 eV. Part of that difference is the core's own, and alike in all of the element's crystals."]}, "run_times": {"this_property": ["HSE06 single point (8 atoms, 32 k-points): 9 s on 16 vCPUs (AMD EPYC).", "r²SCAN DFPT permittivity and Born charges with their ground state (8 atoms, 100 k-points, further k-points of its own for the field's response): 17 s on 16 vCPUs (AMD EPYC).", "pydefect, image-charge correction: 1 s on 4 vCPUs (Intel Xeon).", "HSE06 ΔSCF core-level binding energy from a ground state and a spin-polarised core-hole run (64 atoms, 4 k-points): 29 min on 32 vCPUs (Intel Xeon).", "r²SCAN+rVV10 single point (8 atoms, 32 k-points): 7 s on 4 vCPUs (AMD EPYC).", "r²SCAN single point (8 atoms, 32 k-points): 9 s on 4 vCPUs (AMD EPYC).", "r²SCAN ΔSCF core-level binding energy from a ground state and a spin-polarised core-hole run (64 atoms, 4 k-points): 2.0 min on 16 vCPUs (AMD EPYC).", "Together these used 16 vCPU-hours."]}}